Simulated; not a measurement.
{"formula": "Mn2Co5GeB2", "space_group": "P4/mbm", "property": "magnetocrystalline anisotropy and orbital moments", "method": {"name": "r²SCAN with spin–orbit coupling, in the projected form, by second variation, summed by tetrahedra, without the spins' canting", "program": "dft", "known_error": "On 20 ferromagnetic metals in our tests, given their measured structures and orders, it had the measured easy direction for 16 and the anisotropy constant within a factor of two for 10, but another order can reverse its sign. r²SCAN has no unique form for spins that can tilt. On 60 random magnets with small cells, in the DFT code but with smearing, older PAW data and coarser k-meshes, the spin–orbit part in its multicollinear form, which we trust less, differed from the projected form's by a median of 21%, and had the other sign for 6."}, "notes": ["The anisotropy field is 2K/M, the magnetic hardness is √(K/μ₀M²), and the bound on the energy product is for a coercivity as large as that field.", "The anisotropy is for 0 K, and includes the dipolar energy. We haven't tested the orbital moments against measurements.", "An element's sites are numbered as they come in the structure.", "The remaining notes are on the crystal's structure and ground state.", "r²SCAN puts the magnetic metals Cr, Fe and Co too low in energy beside many of their compounds, so one that has been made can seem unstable, most of all where that element is among its competing phases.", "r²SCAN can give a metal moments that are too large, or that the real one lacks, and can choose the wrong order."], "structure": {"cell": {"a": 8.479, "c": 2.825}, "sites": [["Mn", "4g", 0.1755, 0.6755, 0], ["Co", "2c", 0, 0.5, 0.5], ["Co", "8j", 0.0694, 0.2167, 0.5], ["Ge", "2a", 0, 0, 0], ["B", "4g", 0.3768, 0.8768, 0]], "relaxed_in": "r²SCAN", "starting_structure": "a calculated one from the Alexandria database"}, "values": {"anisotropy_constant_MJ_per_m3": 0.88, "anisotropy_energy_meV_per_magnetic_atom": 0.08, "easy_axis": "c", "direction_is_clear_of_the_k_point_error": true, "anisotropy_field_T": 1.9, "magnetic_hardness_parameter": 0.91, "bound_on_the_energy_product_kJ_per_m3": 264, "spin_magnetisation_T": 1.15, "orbital_moments_μB": {"spins along c": {"Mn": 0.013, "Co1": 0.02, "Co2": 0.02, "Ge": 0.003}, "spins along a": {"Mn": 0.014, "Co1": 0.021, "Co2": 0.019, "Ge": 0.0}}}, "ground_state": {"method": "r²SCAN", "program": "dft", "energy_above_hull_meV_per_atom": 21, "magnetic_order": "ferromagnetic"}, "notes_on_the_results": {"notes": ["Spin–orbit coupling is added to the collinear state by second variation. In r²SCAN the spin moments within atomic spheres are Mn 3.47, Co1 0.83, Co2 0.74, Ge −0.05, B −0.12 μB. The magnetic atoms are taken to be those of Mn, Co1 and Co2.", "The easy axis is c. Spins at right angles to it, along a, cost 0.080 meV per magnetic atom more, so K = 0.88 MJ/m³, to within about 0.03 from the k-points and how they are summed.", "In meV per magnetic atom, the energy along a less that along c is made of +0.068 from spin–orbit coupling in second variation with smearing, −0.003 from removing the smearing and +0.015 from the dipolar fields between the atoms (without a sample's shape). Half the change in each element's spin–orbit energy is Mn +0.017, Co +0.051, Ge −0.001, B +0.000. That splits what two elements cause together equally between them, and would add up to the first part if second order were exact.", "Orbital moments are means over a site's atoms, projected on orthogonalised (Löwdin) atomic orbitals, in second variation, and positive where parallel to the atom's spin.", "The dipolar part is summed over the spin density of the run without spin–orbit coupling. It leaves out each atom's field on itself, taking an atom to be all the points that lie nearest to it.", "In its projected form, r²SCAN sees the spin density only along the direction that is being tested, so a tilt of the spins away from that direction has no exchange field. Symmetry lets the spins cant when they lie along some of these directions. The projected form leaves out the energy of that canting, which can exceed the whole anisotropy, and reverse its sign.", "The finest k-mesh has 2,600 points. The directions' energies are summed on it by tetrahedra, which have no smearing but converge more slowly with the k-mesh. The density, the spin and orbital moments and the elements' shares have a Gaussian smearing of 0.1 eV. The PAW data and the cutoff, of 561 eV, are the defaults of the DFT code."]}, "run_times": {"this_property": ["r²SCAN single point (20 atoms, 325 k-points, spin-polarised): 47 s on 8 vCPUs (Intel Xeon).", "NumPy and SciPy, dipolar sum over the spin density: 14 s on 8 vCPUs (Intel Xeon).", "r²SCAN single point with force-theorem magnetic anisotropy, continued from the converged state (20 atoms, 325 k-points, 2,600-point k-mesh for the non-self-consistent bands, spin-polarised): 9.8 min on 8 vCPUs (Intel Xeon).", "Together these used 87 vCPU-minutes."]}}